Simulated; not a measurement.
{"formula": "HC(NH2)2SnI3", "space_group": "Amm2", "property": "electric field gradients and quadrupole couplings", "method": {"name": "r²SCAN", "program": "dft", "known_error": "In our tests on 74 crystals, 83 quadrupole couplings of various elements lay typically 10% from the measured ones, and within 25% four times in five, though small ones can be far off."}, "notes": ["The gradients are for atoms at rest. Vzz is the tensor's principal value of largest size. A coupling is the size of eQVzz/h, for the isotope's tabulated quadrupole moment Q (Stone, IAEA, INDC(NDS)-0833, 2021). A site's number counts its element's sites in the structure's order.", "Spin–orbit coupling is left out, which can move the gradients at and beside Sn and I. In our tests it moved some heavy elements' by next to nothing, and Bi's in Bi₂Se₃ by over half.", "Our tests had no ²H, and no ¹⁴N in a molecule. Where water or a CH₃, NH₃ or NH₄ group turns, a measured coupling is an average, and can be far smaller.", "The remaining notes are on the crystal's structure and ground state.", "With spin–orbit coupling a gap in r²SCAN is usually too narrow, so it needn't be nearer the real one than the gap without."], "structure": {"cell": {"a": 6.483, "b": 8.69, "c": 9.141}, "sites": [["Sn", "2a", 0, 0, 0], ["C", "2b", 0.5, 0, 0.475], ["N", "4c", 0.3226, 0, 0.5421], ["H", "2b", 0.5, 0, 0.3562], ["H", "4c", 0.1925, 0, 0.4817], ["H", "4c", 0.3104, 0, 0.6525], ["I", "2b", 0.5, 0, -0.015], ["I", "4d", 0, 0.2431, 0.2781]], "relaxed_in": "r²SCAN", "starting_structure": "a calculated one from the Materials Project"}, "values": {"sites": {"Sn": {"Vzz_1e21_V_per_m2": 3.63, "asymmetry": 0.35}, "C": {"Vzz_1e21_V_per_m2": 4.03, "asymmetry": 0.62}, "N": {"Vzz_1e21_V_per_m2": -6.58, "asymmetry": 0.22, "isotope": "14N", "quadrupole_coupling_size_MHz": 3.25, "highest_NQR_line_MHz": 2.62}, "H1": {"Vzz_1e21_V_per_m2": 2.63, "asymmetry": 0.08, "isotope": "2H", "quadrupole_coupling_size_MHz": 0.182, "highest_NQR_line_MHz": 0.14}, "H2": {"Vzz_1e21_V_per_m2": 3.63, "asymmetry": 0.18, "isotope": "2H", "quadrupole_coupling_size_MHz": 0.251, "highest_NQR_line_MHz": 0.199}, "H3": {"Vzz_1e21_V_per_m2": 3.5, "asymmetry": 0.17, "isotope": "2H", "quadrupole_coupling_size_MHz": 0.242, "highest_NQR_line_MHz": 0.192}, "I1": {"Vzz_1e21_V_per_m2": 42.7, "asymmetry": 0.27, "Vzz_axis": "along a (towards a neighbouring Sn)", "isotope": "127I", "quadrupole_coupling_size_MHz": 711, "highest_NQR_line_MHz": 210}, "I2": {"Vzz_1e21_V_per_m2": 40.4, "asymmetry": 0.24, "Vzz_axis": "towards a neighbouring Sn", "isotope": "127I", "quadrupole_coupling_size_MHz": 672, "highest_NQR_line_MHz": 199}}}, "ground_state": {"method": "r²SCAN", "program": "dft", "energy_above_hull_meV_per_atom": 58, "magnetic_order": "none"}, "notes_on_the_results": {"notes": ["By Löwdin's projections, I1's p orbital along the axis of Vzz holds 1.58 electrons, and the two across it 1.94 each on average; I2's p orbital along the axis of Vzz holds 1.57 electrons, and the two across it 1.92 each on average. These counts move charge from anions to cations, so they compare only between sites with like neighbours, and to about 0.03 electron. In our tests such counts followed large changes of a gradient, but not always those of about 10%.", "The remaining notes are on the crystal's structure and ground state.", "At its size, the gap in r²SCAN is typically 20 to 40% too narrow, by our tests, and can be under half the real one."]}, "run_times": {"this_property": ["r²SCAN single point with electric field gradients (12 atoms, 144 k-points): 14 s on 4 vCPUs (AMD EPYC).", "r²SCAN single point (12 atoms, 144 k-points): 19 s on 4 vCPUs (AMD EPYC).", "Together these used 2.2 vCPU-minutes."]}}